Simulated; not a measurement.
{"property": "hyperfine couplings of a paramagnetic defect, as ESR and ENDOR would see them", "host": "β-Ga₂O₃", "formula": "Ga2O3", "defect": "vanadium (V, which isn't a vacancy) on a site of Ga", "symbol": "V_Ga", "charge": 1, "spin_S": "1/2", "lies_on": "site 2 of Ga's 2 kinds (6 O at a mean 2.00 Å in the crystal)", "method": "Every coupling is calculated by DFT, and not measured, in the plane-wave PAW program VASP 6.6.1 (a patched build), with the tensors as in Szász, Hornos, Marsman and Gali (Phys. Rev. B 88, 075202). Each is under its method's name: the screened hybrid HSE06; DD-PBE0, an unscreened hybrid with a share of 1/ε∞ = 0.265 of exact exchange (with ε∞ from r²SCAN in our DFT code); the meta-GGA r²SCAN; or the GGA PBEsol. With less exact exchange a trapped carrier tends to spread further. The cell has 170 sites, on r²SCAN's lattice from our DFT code, with the Γ point alone, a cutoff of 405 eV and the PAW files Ga_d_GW, O and V_pv. The starting structure and the spin came from an earlier search over sites, shapes and spins, in r²SCAN and HSE06 in our DFT code. HSE06 relaxed it at that spin, aiming at forces under 0.05 eV/Å. Each method was then made self-consistent at that one structure and spin, from HSE06's orbitals. The contact term includes VASP's perturbative term for the core's polarisation at O and V, which VASP finds with a GGA's potential in every method. It leaves out the frozen core's polarisation at Ga. The calculation is scalar-relativistic, with no spin–orbit coupling, and so has no g shift and no orbital term. It has no vibrations either. Nuclear spins, moments and abundances are from EasySpin's table, after Stone (IAEA INDC(NDS)-0658 and 0650). For V the quadrupole moment is from Stone's later table (INDC(NDS)-0833).", "lab_check": "For transition-metal guests' own nuclei, the method missed its check against 28 measured couplings: HSE06's median error in a coupling's size was 39%, with 8 within 30%. DD-PBE0's was 39%, r²SCAN's 51% and PBEsol's 48%. Even the 16 d³ and d⁵ ions of V to Fe, which have little orbital moment, were all too small in size in HSE06, by 30 to 57%. The 5 d⁷ and d⁸ ions of Co, Ni and Cu, whose orbital term is left out, were all too large, by 15 to 216%. For nuclei other than transition-metal guests' own, the method passed its check against 73 measured couplings of 45 centres: HSE06's median error in a coupling's size was 7%, with 65 within 30%. DD-PBE0's was 7%, r²SCAN's 10% and PBEsol's 19%. HSE06's median error in 16 measured quadrupole couplings' sizes was 8%, and 58 of 71 centres had the point group of their source's model. Signs weren't checked, and many of the measured values were read from abstracts or from others' tables. Another 8 measured centres have no finished calculation.", "known_error": "In tests in HSE06 on a few centres, the largest coupling of the atom with the most spin changed by up to 7% in a cell twice as large (5 centres, in SiC, AlN, Si₃N₄ and HfO₂), by up to 3% with a higher cutoff and finer grids (9 centres), and by under 1% when relaxed further (10). In the first two of those tests, weaker couplings changed by up to 11% and 6%. All of those were at the Γ point. For five more centres in smaller cells of InGaZnO₄, In₂O₃ and ZnO, three of them at a mean-value point, the higher cutoff and finer grids changed none by over 4%. In narrower gaps the spin reaches further, and the errors are larger: for Se⁺ in Si, in PBEsol, 512 sites on a mesh changed the nearest Si's coupling by about 20%, and a weaker one by over a factor of two. Each PAW file was tested on a few small radicals or free ions, against all-electron X2C in PySCF in the same functional, with the coupling's operator by our own code. Each isotope below has VASP's error in a for the worst test with s-like spin, and for the worst with pure p or d spin, whose a comes from polarisation alone, where there was such a test. Those errors are percentages of the all-electron HSE06 value, and a positive one lies on the side away from zero. With p or d spin, much of r²SCAN's and PBEsol's difference from HSE06 in a is this error in the core's treatment, so b and the atoms' spins compare the functionals more fairly. The field gradients weren't tested in that way. Quadrupole couplings of B, Zn, Ga, Ge and In may be somewhat off. Searching 47 defects again, with three times the random moves, found a state that was over 0.1 eV lower at 5 of their 154 stable charges (3%), all in oxides.", "definitions": "Couplings are for H = S·A·I, with the state's whole spin S, and include the sign of the isotope's magnetic moment. The isotropic part a is the contact term. The axial part b is half of the dipolar principal value of largest size, so an axial tensor has a + 2b along its axis and a − b across it. At g = 2, 28.0 MHz splits a line by 1 mT. Vzz is the electric field gradient's principal value of largest size, and η is |Vxx − Vyy|/|Vzz|. In the methods other than HSE06, b and Vzz are from the principal values whose axes lie nearest to HSE06's. An atom's spin is the net spin, in electrons, of all the space that is nearer to it than to any other atom, so a vacancy's is shared among its neighbours. The parts by angular momentum are those within its PAW sphere, which misses much of a diffuse orbital and can take in some of a neighbour's. Places are in Å from the defect's middle. They and the axes are in the Cartesian frame of the primitive cell below. A small v is a vacancy.", "notes": ["Spin lies in the d shell of V. Except in high-spin d⁵ and octahedral d³, the missing orbital term can change its couplings by up to a factor of three, or even their sign."], "structure_in_HSE06": {"in_words": "One V lies on a 6-fold site of Ga, with 6 O at 1.87 to 2.07 Å.", "atoms_as_element_x_y_z_spin": ["V 0.00 0.00 0.00 0.99", "O -1.85 0.00 -0.27 -0.02", "O 0.30 1.46 -1.13 0.00", "O 0.30 -1.46 -1.13 0.00", "O 1.84 0.00 0.64 -0.01", "O -0.16 -1.51 1.40 0.01", "O -0.16 1.51 1.41 0.01"]}, "spin_on_all_atoms_by_element": {"HSE06": {"Ga": 0.02, "O": -0.01, "V": 0.99}, "DD-PBE0": {"Ga": 0.02, "O": -0.01, "V": 0.99}, "r²SCAN": {"Ga": 0.03, "O": -0.02, "V": 0.99}, "PBEsol": {"Ga": 0.03, "O": 0.01, "V": 0.96}}, "isotopes": {"⁵¹V": {"I": "7/2", "γ/2π_MHz/T": 11.213, "Q_barn": -0.052, "natural_abundance_percent": 99.75, "tests_on_radicals": {"with pure d spin": {"all_electron_a_in_HSE06_MHz": -278, "VASP's_error_percent": {"HSE06": 1, "PBEsol": 5}}}}, "⁶⁹Ga": {"I": "3/2", "γ/2π_MHz/T": 10.248, "Q_barn": 0.171, "natural_abundance_percent": 60.108, "tests_on_radicals": {"with s-like spin": {"all_electron_a_in_HSE06_MHz": 1783, "VASP's_error_percent": {"HSE06": -1, "r²SCAN": -3, "PBEsol": 0}}, "with pure p spin": {"all_electron_a_in_HSE06_MHz": -310, "VASP's_error_percent": {"HSE06": 22, "r²SCAN": 31, "PBEsol": 5}}, "VASP's_error_in_b_in_HSE06_percent": -2}}, "¹⁷O": {"I": "5/2", "γ/2π_MHz/T": -5.774, "Q_barn": -0.0256, "natural_abundance_percent": 0.038, "tests_on_radicals": {"with s-like spin": {"all_electron_a_in_HSE06_MHz": -275, "VASP's_error_percent": {"HSE06": 3, "r²SCAN": 15, "PBEsol": 6}}, "with pure p spin": {"all_electron_a_in_HSE06_MHz": -58.8, "VASP's_error_percent": {"HSE06": 5, "r²SCAN": 69, "PBEsol": 19}}, "VASP's_error_in_b_in_HSE06_percent": 2}}}, "about_the_shells": "No symmetry was imposed on the runs. The approximate point group has those of the crystal's operations that keep the nearby atoms within 0.07 Å (0.2 Å in a flexible network, if its bonds match), and the main spins and their couplings within 15%, in HSE06 or on a mesh if one was run. Spins and tensors are averaged over it, since the supercell and its k-point often have less symmetry than the defect. Where they split like nuclei by more than that, the group found is too low. A shell is the nuclei of one element that lie about as far from the defect's middle and whose principal values match within about 5% of the largest, by symmetry or by chance. Its values are their mean, and its place, neighbours and axis are those of one of them. Only the defect's own atoms, those with the most spin and the most strongly coupled are given, and none that lies nearly as close to the defect's image in the next cell. The values are for one frozen structure, whose spin can be gathered on fewer atoms than ESR finds. A real centre that hops or tunnels between like distortions shows their average, and one on another of the host's sites may differ.", "approximate_point_group": "Cs", "shells": [{"nucleus": "⁵¹V", "count": 1, "role": "the defect's own and the one with the most spin in HSE06", "place_Å": "0.00 0.00 0.00", "neighbours": "6 O at 1.87 to 2.07 Å", "spin_on_each_atom": {"HSE06": 0.988, "DD-PBE0": 0.986, "r²SCAN": 0.99, "PBEsol": 0.956}, "spin_in_its_sphere_in_HSE06": {"s": 0.007, "p": 0.009, "d": 0.972}, "isotropic_a_MHz": {"HSE06": -111, "DD-PBE0": -114, "PBEsol": -101}, "core's_part_of_a_in_HSE06_MHz": -254, "axial_b_MHz": {"HSE06": -109, "DD-PBE0": -110, "r²SCAN": -99.9, "PBEsol": -99.9}, "principal_values_in_HSE06_MHz": [-330, -33.8, 29.8], "axis_of_b_in_HSE06": "0.99 0.00 0.11", "quadrupole_coupling_eQVzz/h_MHz": {"HSE06": -9.13, "DD-PBE0": -9.19, "r²SCAN": -7.96, "PBEsol": -7.49}, "η_in_HSE06": 0.11}, {"nucleus": "⁶⁹Ga", "count": 2, "place_Å": "0.01 -3.07 0.04", "from_the_nearest_atom_with_the_most_spin_Å": 3.07, "neighbours": "6 O at 1.93 to 2.08 Å", "spin_on_each_atom": {"HSE06": 0.006, "DD-PBE0": 0.006, "r²SCAN": 0.008, "PBEsol": 0.01}, "spin_in_its_sphere_in_HSE06": {"s": 0.004, "p": 0.003, "d": 0.001}, "isotropic_a_MHz": {"HSE06": 77.4, "DD-PBE0": 75.5, "r²SCAN": 109, "PBEsol": 146}, "axial_b_MHz": {"HSE06": 2.2, "DD-PBE0": 2.2, "r²SCAN": 2.25, "PBEsol": 2.51}, "principal_values_in_HSE06_MHz": [81.8, 75.3, 75.1], "axis_of_b_in_HSE06": "0.06 0.99 -0.12", "quadrupole_coupling_eQVzz/h_MHz": {"HSE06": 15.3, "DD-PBE0": 15.4, "r²SCAN": 14.7, "PBEsol": 14.6}, "η_in_HSE06": 0.33}, {"nucleus": "⁶⁹Ga", "count": 2, "place_Å": "-0.10 -1.52 -2.95", "from_the_nearest_atom_with_the_most_spin_Å": 3.32, "neighbours": "4 O at 1.82 to 1.87 Å", "spin_on_each_atom": {"HSE06": 0.004, "DD-PBE0": 0.004, "r²SCAN": 0.005, "PBEsol": 0.006}, "spin_in_its_sphere_in_HSE06": {"s": 0.002, "p": 0.003}, "isotropic_a_MHz": {"HSE06": 44.9, "DD-PBE0": 43.8, "r²SCAN": 63.0, "PBEsol": 74.5}, "axial_b_MHz": {"HSE06": 2.23, "DD-PBE0": 2.22, "r²SCAN": 2.4, "PBEsol": 2.63}, "principal_values_in_HSE06_MHz": [49.3, 42.9, 42.5], "axis_of_b_in_HSE06": "0.37 0.17 0.91", "quadrupole_coupling_eQVzz/h_MHz": {"HSE06": 17.6, "DD-PBE0": 17.6, "r²SCAN": 17.0, "PBEsol": 17.0}, "η_in_HSE06": 0.1}, {"nucleus": "¹⁷O", "count": 2, "place_Å": "0.30 -1.46 -1.13", "from_the_nearest_atom_with_the_most_spin_Å": 1.88, "neighbours": "2 Ga at 1.87 to 2.01 Å and 1 V at 1.88 Å", "spin_on_each_atom": {"HSE06": 0.004, "DD-PBE0": 0.004, "r²SCAN": 0.003, "PBEsol": 0.007}, "spin_in_its_sphere_in_HSE06": {"s": -0.001, "p": -0.01}, "isotropic_a_MHz": {"HSE06": 5.39, "DD-PBE0": 5.33, "r²SCAN": 3.03, "PBEsol": 5.48}, "core's_part_of_a_in_HSE06_MHz": -1.39, "axial_b_MHz": {"HSE06": -5.09, "DD-PBE0": -5.06, "r²SCAN": -5.01, "PBEsol": -4.85}, "principal_values_in_HSE06_MHz": [14.0, 7.02, -4.8], "axis_of_b_in_HSE06": "-0.14 -0.47 0.87", "quadrupole_coupling_eQVzz/h_MHz": {"HSE06": 3.01, "DD-PBE0": 3.02, "r²SCAN": 2.72, "PBEsol": 2.62}, "η_in_HSE06": 0.72}, {"nucleus": "¹⁷O", "count": 1, "place_Å": "-1.85 0.00 -0.27", "from_the_nearest_atom_with_the_most_spin_Å": 1.87, "neighbours": "1 V at 1.87 Å and 2 Ga at 1.89 Å", "spin_on_each_atom": {"HSE06": -0.022, "DD-PBE0": -0.022, "r²SCAN": -0.027, "PBEsol": -0.021}, "spin_in_its_sphere_in_HSE06": {"s": -0.001, "p": -0.024}, "isotropic_a_MHz": {"HSE06": 6.1, "DD-PBE0": 6.14, "r²SCAN": 7.21, "PBEsol": 4.54}, "core's_part_of_a_in_HSE06_MHz": -3.92, "axial_b_MHz": {"HSE06": 1.67, "DD-PBE0": 1.62, "r²SCAN": 2.01, "PBEsol": 2.13}, "principal_values_in_HSE06_MHz": [9.44, 4.51, 4.34], "axis_of_b_in_HSE06": "0.05 0.00 1.00", "quadrupole_coupling_eQVzz/h_MHz": {"HSE06": 4.83, "DD-PBE0": 4.84, "r²SCAN": 4.55, "PBEsol": 4.38}, "η_in_HSE06": 0.01}, {"nucleus": "⁶⁹Ga", "count": 2, "place_Å": "1.74 1.54 2.13", "from_the_nearest_atom_with_the_most_spin_Å": 3.15, "neighbours": "6 O at 1.92 to 2.15 Å", "spin_on_each_atom": {"HSE06": 0.0, "DD-PBE0": 0.0, "r²SCAN": 0.0, "PBEsol": 0.0}, "isotropic_a_MHz": {"HSE06": 5.38, "DD-PBE0": 5.22, "r²SCAN": 7.24, "PBEsol": 6.61}, "axial_b_MHz": {"HSE06": 0.59, "DD-PBE0": 0.59, "r²SCAN": 0.58, "PBEsol": 0.59}, "principal_values_in_HSE06_MHz": [6.56, 4.8, 4.79], "axis_of_b_in_HSE06": "0.56 0.52 0.64", "quadrupole_coupling_eQVzz/h_MHz": {"HSE06": 12.5, "DD-PBE0": 12.5, "r²SCAN": 12.1, "PBEsol": 12.0}, "η_in_HSE06": 0.39}, {"nucleus": "⁶⁹Ga", "count": 2, "place_Å": "-2.90 -1.54 -0.59", "from_the_nearest_atom_with_the_most_spin_Å": 3.34, "neighbours": "4 O at 1.82 to 1.89 Å", "spin_on_each_atom": {"HSE06": 0.0, "DD-PBE0": 0.0, "r²SCAN": 0.0, "PBEsol": 0.0}, "isotropic_a_MHz": {"HSE06": 5.41, "DD-PBE0": 5.31, "r²SCAN": 7.57, "PBEsol": 5.31}, "axial_b_MHz": {"HSE06": 0.4, "DD-PBE0": 0.4, "r²SCAN": 0.4, "PBEsol": 0.38}, "principal_values_in_HSE06_MHz": [6.2, 5.15, 4.87], "axis_of_b_in_HSE06": "0.97 0.19 0.15", "quadrupole_coupling_eQVzz/h_MHz": {"HSE06": 24.3, "DD-PBE0": 24.4, "r²SCAN": 23.7, "PBEsol": 23.7}, "η_in_HSE06": 0.91}, {"nucleus": "⁶⁹Ga", "count": 2, "place_Å": "-1.50 1.52 2.73", "from_the_nearest_atom_with_the_most_spin_Å": 3.47, "neighbours": "4 O at 1.83 to 1.88 Å", "spin_on_each_atom": {"HSE06": 0.0, "DD-PBE0": 0.0, "r²SCAN": 0.0, "PBEsol": 0.0}, "isotropic_a_MHz": {"HSE06": 4.72, "DD-PBE0": 4.57, "r²SCAN": 6.68, "PBEsol": 7.73}, "axial_b_MHz": {"HSE06": 0.62, "DD-PBE0": 0.62, "r²SCAN": 0.63, "PBEsol": 0.65}, "principal_values_in_HSE06_MHz": [5.97, 4.21, 4.0], "axis_of_b_in_HSE06": "-0.53 0.46 0.72", "quadrupole_coupling_eQVzz/h_MHz": {"HSE06": 17.9, "DD-PBE0": 18.0, "r²SCAN": 17.3, "PBEsol": 17.3}, "η_in_HSE06": 0.46}], "agreement_between_methods": {"about": "Each is against HSE06. The overlap is 1 − Σ|s − s′|/Σ(|s| + |s′|) over all atoms, and is 1 where their spins are the same. The counts and the mean are over the shells above that have a principal value of 5 MHz or more in HSE06, and the mean is of the changes' sizes, in the principal value whose axis lies nearest to that of HSE06's largest. DD-PBE0 has nearly HSE06's share of exact exchange in this host, so their agreement is little test.", "DD-PBE0": {"overlap_of_the_atoms'_spins": 1.0, "shells_with_the_same_sign_of_a": "8 of 8", "same_strongest_shell": true, "mean_change_in_the_largest_principal_value_percent": 2}, "r²SCAN": {"overlap_of_the_atoms'_spins": 0.99, "shells_with_the_same_sign_of_a": "8 of 8", "same_strongest_shell": true, "mean_change_in_the_largest_principal_value_percent": 26}, "PBEsol": {"overlap_of_the_atoms'_spins": 0.97, "shells_with_the_same_sign_of_a": "8 of 8", "same_strongest_shell": true, "mean_change_in_the_largest_principal_value_percent": 30}}, "host_crystal": {"space_group": "C2/m", "primitive_cell_Å": ["0.0000 3.0398 0.0000", "-1.3888 0.0000 5.6410", "6.1283 -1.5199 0.0022"], "supercell_matrix": [[-2, -2, -1], [-4, 1, 0], [1, -1, -2]], "nearest_image_Å": 12.6}, "run_times": ["a rough start in PBEsol or PBEsol+U, an HSE06 relaxation, and the couplings in HSE06 and then in the three other methods, in VASP (170 atoms): 7,560 s on 32 vCPUs (AMD EPYC)."]}